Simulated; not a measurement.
{"film": "hydrogenated amorphous silicon, with 10% H", "gas": "H₂S", "bond": "Si–Si", "reaction": "Si–Si + H₂S → Si–SH + H–Si", "method": "Plane-wave PAW DFT in VASP 6.6.1, at Γ, in fixed periodic cells with one molecule and no spin. The learned potential PET-MAD, with D3(BJ), proposed paths from each bond's roomiest sides, chose the bonds that DFT repeats, and chose the optimiser's steps. r²SCAN+rVV10 converged every minimum and saddle on its own forces at 400 eV, and relaxed down both sides of each saddle. Vibrations, and the energies that an outcome or a doubt quotes, are also at those settings. The other energies are single points at those structures, at 600 eV and with harder PAW datasets for most non-metals, in r²SCAN+rVV10, r²SCAN, rev-vdW-DF2 and PBE0-D3(BJ), of which the last three may prefer other structures. The top and the products were also tried as a triplet and with opposed spins, in r²SCAN+rVV10.", "cells": "The film is modelled by 6 periodic cells, with no surface, which were chosen from 20 for a low energy, a wide gap and few dangling bonds. First learned NEP potentials quenched them from the melt at a median of about 20 K/ps and a chosen density, with springs against gas molecules, and the learned PET-MAD-S 1.6 annealed those. r²SCAN, in an earlier build of our DFT code, then aged each by keeping whichever of over 100 local disturbances lowered it, and r²SCAN+rVV10 relaxed it to zero stress. This record uses 3 of them, with their atoms relaxed again in VASP.", "atoms_in_a_cell": {"H": 12, "Si": 108}, "check_against_measurements": "These reactions missed our check against the literature, which is thin, and covers only H₂O and H₂ at Si–O, Ge–O, Si–Si and Si–N. With zero-point energies, r²SCAN+rVV10's lowest energies of reaction were 0.5 to 1.6 eV under four measured enthalpies, in silica, a sodium silicate and amorphous silicon, with one sign right. That mean error of 1.1 eV, or 530% of their size, misses both our first mark of 35% and the looser 0.3 eV that replaced it. Looking afterwards, we found each measured value between our lowest and typical ones, so these quickly made cells' most strained bonds are probably weaker than those that such measurements see. Only two of three measured orders were right, as H₂ came out harder to free from silicon than from its nitride. Two barriers met their mark of 25% on average, which says little: H₂'s release from silicon was 36% too high, and SiO₂'s typical barrier for H₂O matched a value that a model only extrapolates from the growth of cracks.", "known_errors": "In 14 such reactions of small molecules, all four functionals put the top too low against CCSD(T), by 0.16 to 0.23 eV on average (12 to 18%). So their agreement doesn't bound the error, and a rate may be 10³ to 10⁴ times too high at 25 °C, though tunnelling would raise the true one. Their energies of reaction were 0.03 to 0.05 eV off (4 to 8%). At 26 bonds in films, none of them a sulphide or selenide, our second DFT code agreed in r²SCAN+rVV10 to about 0.01 eV (1 to 2%). So did a 2×2×2 mesh, but for In₂O₃ and silicon's Si–Si, where it was 0.05 to 0.08 eV higher (3 to 13%). The search can miss the molecule's lowest pose near a bond, which leaves a barrier too low. The rest is by the learned potential. In a cell twice as wide, tops moved by 0.05 eV on average (3%) and products by 0.08 eV (13%), mostly down. The choice of random bonds leaves a typical value unsure by about 0.2 eV (11% of a top, and 27% of an energy of reaction), and a lowest value depends on these cells' few most strained bonds. In eight cases of silicon's compounds with no metal, a search with twice the effort moved no lowest or median top or energy of reaction by over 0.07 eV (7% of their mean size).", "definitions": "The molecule H–Y splits across one of the film's bonds M–X, to give M–Y and X–H. Here M is Si, X is Si, and Y is the molecule's S. Energies over the free gas include the strain of making room in a cell of fixed volume, which a surface would spare, and which can outweigh the bonds' own energies in a dense film or for a large molecule. The molecule reacts alone, inside the film. A second molecule, a surface, a charge or a radical can lower the barrier greatly. Other reactions, as where H goes to an atom that isn't bonded to M, weren't searched, and may be easier or end lower. These products too may lie lower once they have moved further apart. The top is the path's highest saddle, and the barrier counts from the lowest minimum found before it, which is usually the intact molecule near the bond or bound to M. Its way through the film to that minimum isn't included, and may be the slower step. The potential also proposed other forms of the molecule and of the products near the path's two ends, and the ways between those and the path weren't followed. The energy of reaction is that of the products' lowest form found. Where the film relaxed lower once the gas was taken away, energies count from that. Rates are for one bond, by harmonic transition-state theory, with no tunnelling or back reaction. Only the molecule, M, X and X's own H vibrate, none more softly than 60 cm⁻¹. A prefactor goes with the barrier as given, and so holds the zero-point term. The rate at 1 bar is the rate once there times the chance that a molecule is there, in equilibrium with an ideal gas, and free energies have each gas at 1 bar. The film needn't last at these temperatures.", "search": "The cells have 1260 such bonds, counting each from both ends. The potential searched 24 at random, and 24 more whose tops or products were their cell's lowest in a quicker look at the rest. At the random ones it found products that didn't last at 9, other bonds reacting too or instead at 6, a saddle at 6, no path at 2 and the molecule falling apart once it was put there at 1. Those counts aren't DFT's. At each bond with a barrier the potential then tried eight more poses of the intact molecule, and any in which the film had moved far or settled was passed over. DFT relaxed the lowest if it looked likely to add at least 0.08 eV and a tenth to the barrier, beyond any lasting change of the film at the path's start. ", "summary_eV": {"the lowest top over the free gas": {"r²SCAN+rVV10": 0.43, "r²SCAN": 0.79, "rev-vdW-DF2": 0.25, "PBE0-D3(BJ)": 0.21}, "the barrier at the bond with the lowest top": {"r²SCAN+rVV10": 0.76, "r²SCAN": 0.77, "rev-vdW-DF2": 0.65, "PBE0-D3(BJ)": 0.8}, "the lowest energy of reaction": {"r²SCAN+rVV10": -0.9, "r²SCAN": -0.59, "rev-vdW-DF2": -0.76, "PBE0-D3(BJ)": -1.07, "note": "A rearrangement of the film's own is taken out of it."}, "a typical top over the free gas": {"r²SCAN+rVV10": 2.04, "r²SCAN": 2.38, "rev-vdW-DF2": 1.79, "PBE0-D3(BJ)": 1.74, "note": "It's over 3 bonds. The potential found a path of this reaction's own at only 7 of 24 random bonds. M and X stay bonded at 1 of them."}, "a typical barrier": {"r²SCAN+rVV10": 1.07, "r²SCAN": 1.06, "rev-vdW-DF2": 1.0, "PBE0-D3(BJ)": 1.11, "note": "It's over 3 bonds. The potential found a path of this reaction's own at only 7 of 24 random bonds. M and X stay bonded at 1 of them."}, "a typical energy of reaction": {"r²SCAN+rVV10": 0.95, "r²SCAN": 1.28, "rev-vdW-DF2": 0.76, "PBE0-D3(BJ)": 0.61, "note": "It's over 3 bonds. The potential found a path of this reaction's own at only 7 of 24 random bonds. M and X stay bonded at 1 of them."}}, "methods_agree_on": {"the sign of the lowest energy of reaction": true, "the sign of a typical energy of reaction": true, "the order of the bonds' tops": true, "the order of their energies of reaction": true}, "bonds": [{"cell": 1, "atoms_M_and_X": [65, 43], "chosen_for": "being typical", "outcome": "The path has one saddle. The molecule rests on another atom than M, and the barrier includes its move from there, where it may split more easily.", "over_the_free_gas_and_the_bare_film_eV": {"before the top": {"r²SCAN+rVV10": 2.35, "r²SCAN": 2.69, "rev-vdW-DF2": 2.04, "PBE0-D3(BJ)": 1.85}, "top": {"r²SCAN+rVV10": 2.8, "r²SCAN": 3.14, "rev-vdW-DF2": 2.42, "PBE0-D3(BJ)": 2.4}, "products": {"r²SCAN+rVV10": 1.85, "r²SCAN": 2.18, "rev-vdW-DF2": 1.5, "PBE0-D3(BJ)": 1.44}}, "barrier_eV": {"r²SCAN+rVV10": 0.45, "r²SCAN": 0.45, "rev-vdW-DF2": 0.37, "PBE0-D3(BJ)": 0.55}, "r²SCAN+rVV10": {"zero-point_energies_to_add_eV": {"before the top": 0.07, "top": -0.06, "products": 0.03}, "top's_imaginary_wavenumber_with_the_rest_of_the_film_held_per_cm": 595, "bare_film": {"M's_neighbours_Å": "Si 2.35, Si 2.36, Si 2.41, Si 2.42", "X's_neighbours_Å": "Si 2.36, Si 2.36, Si 2.37, Si 2.39", "angles_at_X_from_M_degrees": [88, 102, 111], "distances_Å": {"M–X": 2.36}, "Bader_charges": {"M": 0.0, "X": 0.04}, "gap_at_Γ_eV": {"r²SCAN+rVV10": 1.17, "PBE0-D3(BJ)": 2.23}}, "before the top": {"distances_Å": {"M–X": 2.38, "M–Y": 2.98, "Y–H": 1.38, "X–H": 2.56}, "Bader_charges": {"M": -0.09, "X": -0.02, "Y": -0.23, "H": -0.03}, "Y's_neighbours_Å": "H 1.37, H 1.38, Si 2.44", "other_bonds_changed": {"made": {"Si–S(Y)": 1}}, "gap_at_Γ_eV": {"r²SCAN+rVV10": 1.24, "PBE0-D3(BJ)": 2.32}}, "top": {"distances_Å": {"M–X": 2.49, "M–Y": 2.79, "Y–H": 1.88, "X–H": 1.77}, "Bader_charges": {"M": 0.12, "X": 0.0, "Y": -0.51, "H": -0.29}, "other_bonds_changed": {"made": {"Si–S(Y)": 1}}, "gap_at_Γ_eV": {"r²SCAN+rVV10": 1.1, "PBE0-D3(BJ)": 2.13}}, "products": {"distances_Å": {"M–X": 3.36, "M–Y": 2.73, "Y–H": 3.14, "X–H": 1.53}, "Bader_charges": {"M": 0.22, "X": 0.45, "Y": -0.58, "H": -0.64}, "Y's_neighbours_Å": "H 1.36, Si 2.50", "other_bonds_changed": {"made": {"Si–S(Y)": 1, "Si(M)–Si": 1}}, "gap_at_Γ_eV": {"r²SCAN+rVV10": 0.63, "PBE0-D3(BJ)": 1.6}}, "atoms_about_M_at_the_top_Å": "Si(M) 0.00 0.00 0.00; H(H) -0.71 0.49 1.67; Si 0.55 -0.47 -2.24; Si 0.00 2.44 -0.13; Si(X) -2.30 0.26 0.92; Si 0.51 -1.96 1.46; S(Y) 0.93 0.48 2.59; Si -2.32 2.32 -0.23; Si -0.93 -1.50 3.47; Si -2.07 0.58 3.29; Si 2.52 2.22 2.04; Si -3.50 -1.81 0.53; H 0.77 0.97 3.86; Si -0.80 2.51 3.90; H -4.43 1.73 1.17; Si 3.60 1.03 3.81", "rates": {"25 °C": {"log10_prefactor_per_s": 15.0, "log10_rate_once_there_per_s": 7.4, "log10_rate_at_1_bar_per_s": -41.7, "its_range_over_the_methods": [-47.6, -35.0], "free_energy_of_reaction_eV": 2.37}, "400 °C": {"log10_prefactor_per_s": 14.1, "log10_rate_once_there_per_s": 10.8, "log10_rate_at_1_bar_per_s": -15.9, "its_range_over_the_methods": [-18.5, -12.9], "free_energy_of_reaction_eV": 3.0}, "900 °C": {"log10_prefactor_per_s": 13.9, "log10_rate_once_there_per_s": 12.0, "log10_rate_at_1_bar_per_s": -6.8, "its_range_over_the_methods": [-8.3, -5.1], "free_energy_of_reaction_eV": 3.79}}}}, {"cell": 1, "atoms_M_and_X": [70, 61], "chosen_for": "a low top", "outcome": "The path has 2 saddles.", "over_the_free_gas_and_the_bare_film_eV": {"before the top": {"r²SCAN+rVV10": -0.33, "r²SCAN": 0.02, "rev-vdW-DF2": -0.4, "PBE0-D3(BJ)": -0.58}, "top": {"r²SCAN+rVV10": 0.43, "r²SCAN": 0.79, "rev-vdW-DF2": 0.25, "PBE0-D3(BJ)": 0.21}, "products": {"r²SCAN+rVV10": -0.25, "r²SCAN": 0.1, "rev-vdW-DF2": -0.35, "PBE0-D3(BJ)": -0.53}}, "barrier_eV": {"r²SCAN+rVV10": 0.76, "r²SCAN": 0.77, "rev-vdW-DF2": 0.65, "PBE0-D3(BJ)": 0.8}, "r²SCAN+rVV10": {"zero-point_energies_to_add_eV": {"before the top": 0.07, "top": -0.06, "products": 0.05}, "top's_imaginary_wavenumber_with_the_rest_of_the_film_held_per_cm": 804, "each_step's_start,_saddle_and_end_over_the_path's_start,_at_the_search's_settings,_eV": [[0.0, 0.76, 0.3], [0.3, 0.56, 0.08]], "bare_film": {"M's_neighbours_Å": "Si 2.29, Si 2.35, Si 2.40, Si 2.43", "X's_neighbours_Å": "Si 2.34, Si 2.35, Si 2.47, Si 2.47", "angles_at_X_from_M_degrees": [99, 104, 119], "distances_Å": {"M–X": 2.35}, "Bader_charges": {"M": -0.11, "X": 0.11}, "gap_at_Γ_eV": {"r²SCAN+rVV10": 1.17, "PBE0-D3(BJ)": 2.23}}, "before the top": {"distances_Å": {"M–X": 2.35, "M–Y": 2.41, "Y–H": 1.36, "X–H": 3.18}, "Bader_charges": {"M": 0.03, "X": 0.07, "Y": -0.07, "H": 0.04}, "Y's_neighbours_Å": "H 1.35, H 1.36, Si 2.41", "gap_at_Γ_eV": {"r²SCAN+rVV10": 1.1, "PBE0-D3(BJ)": 2.15}}, "top": {"distances_Å": {"M–X": 2.36, "M–Y": 2.26, "Y–H": 1.88, "X–H": 1.91}, "Bader_charges": {"M": 0.31, "X": 0.02, "Y": -0.48, "H": -0.2}, "gap_at_Γ_eV": {"r²SCAN+rVV10": 1.01, "PBE0-D3(BJ)": 2.04}}, "products": {"distances_Å": {"M–X": 3.08, "M–Y": 2.12, "Y–H": 3.03, "X–H": 1.6}, "Bader_charges": {"M": 0.72, "X": 0.23, "Y": -0.66, "H": -0.73}, "Y's_neighbours_Å": "H 1.35, Si 2.12", "other_bonds_changed": {"made": {"Si(M)–H(H)": 1}}, "gap_at_Γ_eV": {"r²SCAN+rVV10": 0.99, "PBE0-D3(BJ)": 2.03}}, "atoms_about_M_at_the_top_Å": "Si(M) 0.00 0.00 0.00; S(Y) -2.04 -0.50 -0.84; Si 1.49 -1.73 0.28; Si(X) -0.98 0.39 2.11; Si 0.62 1.91 -1.29; H(H) -2.14 -0.68 1.02; H -1.82 -1.82 -1.02; Si 2.84 0.18 0.75; Si -2.64 2.15 1.50; Si -2.55 -1.47 2.58; Si 0.64 -0.01 3.93; Si -1.69 -3.50 1.72; H -4.27 -1.90 0.05; H -4.02 -1.23 -2.38; Si -4.58 -1.61 1.48", "rates": {"25 °C": {"log10_prefactor_per_s": 14.5, "log10_rate_once_there_per_s": 1.7, "log10_rate_at_1_bar_per_s": -1.5, "its_range_over_the_methods": [-7.6, 1.4], "free_energy_of_reaction_eV": 0.26}, "400 °C": {"log10_prefactor_per_s": 13.5, "log10_rate_once_there_per_s": 7.8, "log10_rate_at_1_bar_per_s": 2.1, "its_range_over_the_methods": [-0.6, 3.7], "free_energy_of_reaction_eV": 0.86}, "900 °C": {"log10_prefactor_per_s": 13.2, "log10_rate_once_there_per_s": 10.0, "log10_rate_at_1_bar_per_s": 3.7, "its_range_over_the_methods": [2.1, 4.6], "free_energy_of_reaction_eV": 1.6}}}}, {"cell": 1, "atoms_M_and_X": [120, 81], "chosen_for": "being typical", "outcome": "The path has one saddle. The barrier counts from another minimum of the molecule's, which lies 0.70 eV under the path's start. That minimum was found close by in another search, which may not be among these runs. M and X stay bonded in the products.", "over_the_free_gas_and_the_bare_film_eV": {"before the top": {"r²SCAN+rVV10": 0.2, "r²SCAN": 0.54, "rev-vdW-DF2": 0.16, "PBE0-D3(BJ)": -0.01}, "top": {"r²SCAN+rVV10": 1.75, "r²SCAN": 2.09, "rev-vdW-DF2": 1.54, "PBE0-D3(BJ)": 1.48}, "products": {"r²SCAN+rVV10": 1.32, "r²SCAN": 1.66, "rev-vdW-DF2": 1.14, "PBE0-D3(BJ)": 1.08}}, "barrier_eV": {"r²SCAN+rVV10": 1.54, "r²SCAN": 1.54, "rev-vdW-DF2": 1.38, "PBE0-D3(BJ)": 1.49}, "r²SCAN+rVV10": {"zero-point_energies_to_add_eV": {"before the top": 0.06, "top": -0.07, "products": 0.03}, "top's_imaginary_wavenumber_with_the_rest_of_the_film_held_per_cm": 871, "bare_film": {"M's_neighbours_Å": "H 1.51, Si 2.29, Si 2.30, Si 2.31", "X's_neighbours_Å": "Si 2.29, Si 2.30, Si 2.31, Si 2.39", "angles_at_X_from_M_degrees": [103, 113, 123], "distances_Å": {"M–X": 2.29}, "Bader_charges": {"M": 0.36, "X": -0.02}, "gap_at_Γ_eV": {"r²SCAN+rVV10": 1.17, "PBE0-D3(BJ)": 2.23}}, "before the top": {"distances_Å": {"M–X": 2.29, "M–Y": 3.57, "Y–H": 1.35, "X–H": 5.82}, "Bader_charges": {"M": 0.5, "X": -0.04, "Y": 0.02, "H": -0.05}, "Y's_neighbours_Å": "H 1.35, H 1.35", "gap_at_Γ_eV": {"r²SCAN+rVV10": 1.16, "PBE0-D3(BJ)": 2.22}}, "top": {"distances_Å": {"M–X": 2.31, "M–Y": 2.52, "Y–H": 1.88, "X–H": 1.81}, "Bader_charges": {"M": 0.56, "X": -0.22, "Y": -0.42, "H": -0.18}, "gap_at_Γ_eV": {"r²SCAN+rVV10": 1.05, "PBE0-D3(BJ)": 2.1}}, "products": {"distances_Å": {"M–X": 2.29, "M–Y": 2.31, "Y–H": 3.15, "X–H": 1.66}, "Bader_charges": {"M": 0.72, "X": -0.1, "Y": -0.57, "H": -0.74}, "Y's_neighbours_Å": "H 1.34, Si 2.31", "other_bonds_changed": {"made": {"Si–H(H)": 1}}, "gap_at_Γ_eV": {"r²SCAN+rVV10": 0.89, "PBE0-D3(BJ)": 1.9}}, "atoms_about_M_at_the_top_Å": "Si(M) 0.00 0.00 0.00; H -0.82 -1.23 -0.56; Si -1.22 0.10 1.93; Si 0.47 1.03 -2.01; Si(X) 1.74 -1.46 0.39; H(H) 2.44 0.20 0.21; S(Y) 1.59 1.75 0.85; H 1.41 2.67 -0.11; H 1.94 0.87 -2.23; Si 1.54 -1.94 2.72; Si 1.80 -3.21 -1.12; Si 4.04 -0.78 0.12; H 0.85 4.16 1.61; H 3.09 3.53 -0.88; Si 4.50 1.24 1.04", "rates": {"25 °C": {"log10_prefactor_per_s": 14.2, "log10_rate_once_there_per_s": -11.8, "log10_rate_at_1_bar_per_s": -23.7, "its_range_over_the_methods": [-29.4, -19.2], "free_energy_of_reaction_eV": 1.81}, "400 °C": {"log10_prefactor_per_s": 13.1, "log10_rate_once_there_per_s": 1.6, "log10_rate_at_1_bar_per_s": -7.7, "its_range_over_the_methods": [-10.2, -5.7], "free_energy_of_reaction_eV": 2.38}, "900 °C": {"log10_prefactor_per_s": 12.8, "log10_rate_once_there_per_s": 6.2, "log10_rate_at_1_bar_per_s": -1.9, "its_range_over_the_methods": [-3.4, -0.8], "free_energy_of_reaction_eV": 3.09}}}}, {"cell": 2, "atoms_M_and_X": [41, 35], "chosen_for": "being typical", "outcome": "The path has one saddle. The products' lowest form is 0.36 eV under the path's own end.", "over_the_free_gas_and_the_bare_film_eV": {"before the top": {"r²SCAN+rVV10": 0.36, "r²SCAN": 0.73, "rev-vdW-DF2": 0.2, "PBE0-D3(BJ)": 0.04}, "top": {"r²SCAN+rVV10": 1.58, "r²SCAN": 1.92, "rev-vdW-DF2": 1.43, "PBE0-D3(BJ)": 1.32}, "products": {"r²SCAN+rVV10": -0.32, "r²SCAN": 0.01, "rev-vdW-DF2": -0.35, "PBE0-D3(BJ)": -0.68}}, "barrier_eV": {"r²SCAN+rVV10": 1.22, "r²SCAN": 1.2, "rev-vdW-DF2": 1.23, "PBE0-D3(BJ)": 1.29}, "r²SCAN+rVV10": {"zero-point_energies_to_add_eV": {"before the top": 0.05, "top": -0.05, "products": 0.06}, "top's_imaginary_wavenumber_with_the_rest_of_the_film_held_per_cm": 664, "bare_film": {"M's_neighbours_Å": "Si 2.31, Si 2.35, Si 2.41, Si 2.42", "X's_neighbours_Å": "Si 2.38, Si 2.41, Si 2.41, Si 2.53", "angles_at_X_from_M_degrees": [90, 107, 118], "distances_Å": {"M–X": 2.41}, "Bader_charges": {"M": 0.05, "X": -0.01}, "gap_at_Γ_eV": {"r²SCAN+rVV10": 1.36, "PBE0-D3(BJ)": 2.44}}, "before the top": {"distances_Å": {"M–X": 2.42, "M–Y": 3.76, "Y–H": 1.37, "X–H": 4.36}, "Bader_charges": {"M": -0.01, "X": 0.0, "Y": -0.07, "H": 0.01}, "Y's_neighbours_Å": "H 1.35, H 1.37", "gap_at_Γ_eV": {"r²SCAN+rVV10": 1.36, "PBE0-D3(BJ)": 2.45}}, "top": {"distances_Å": {"M–X": 2.92, "M–Y": 2.29, "Y–H": 1.51, "X–H": 1.91}, "Bader_charges": {"M": 0.33, "X": -0.16, "Y": -0.43, "H": 0.04}, "gap_at_Γ_eV": {"r²SCAN+rVV10": 1.01, "PBE0-D3(BJ)": 2.0}}, "products": {"distances_Å": {"M–X": 3.48, "M–Y": 2.17, "Y–H": 4.4, "X–H": 1.51}, "Bader_charges": {"M": 0.46, "X": 0.52, "Y": -0.65, "H": -0.64}, "Y's_neighbours_Å": "H 1.35, Si 2.17", "gap_at_Γ_eV": {"r²SCAN+rVV10": 1.37, "PBE0-D3(BJ)": 2.45}}, "atoms_about_M_at_the_top_Å": "Si(M) 0.00 0.00 0.00; S(Y) 0.58 -1.44 1.68; Si -1.75 -0.22 -1.51; Si -0.03 2.34 0.01; Si 2.17 -0.42 -0.88; H(H) -0.90 -1.26 1.90; H 0.80 -0.37 2.52; Si(X) -2.30 0.03 1.80; H 0.57 -3.32 -0.40; Si -0.95 1.63 2.99; Si -4.10 1.20 0.74; Si -2.94 -2.20 2.48; Si -1.30 -3.97 2.19", "rates": {"25 °C": {"log10_prefactor_per_s": 14.2, "log10_rate_once_there_per_s": -6.3, "log10_rate_at_1_bar_per_s": -21.1, "its_range_over_the_methods": [-26.9, -16.8], "free_energy_of_reaction_eV": 0.22}, "400 °C": {"log10_prefactor_per_s": 13.4, "log10_rate_once_there_per_s": 4.3, "log10_rate_at_1_bar_per_s": -6.6, "its_range_over_the_methods": [-9.1, -4.7], "free_energy_of_reaction_eV": 0.84}, "900 °C": {"log10_prefactor_per_s": 13.2, "log10_rate_once_there_per_s": 7.9, "log10_rate_at_1_bar_per_s": -1.4, "its_range_over_the_methods": [-2.8, -0.3], "free_energy_of_reaction_eV": 1.62}}}}, {"cell": 2, "atoms_M_and_X": [93, 32], "chosen_for": "being typical", "no_result": "r²SCAN+rVV10 gave no result here. The products fell back."}, {"cell": 3, "atoms_M_and_X": [25, 70], "chosen_for": "a low top", "outcome": "The path has one saddle. The barrier counts from another minimum of the molecule's, which lies 0.51 eV under the path's start.", "over_the_free_gas_and_the_bare_film_eV": {"before the top": {"r²SCAN+rVV10": -0.5, "r²SCAN": -0.15, "rev-vdW-DF2": -0.54, "PBE0-D3(BJ)": -0.61}, "top": {"r²SCAN+rVV10": 0.79, "r²SCAN": 1.13, "rev-vdW-DF2": 0.69, "PBE0-D3(BJ)": 0.66}, "products": {"r²SCAN+rVV10": 0.01, "r²SCAN": 0.34, "rev-vdW-DF2": -0.01, "PBE0-D3(BJ)": -0.22}}, "barrier_eV": {"r²SCAN+rVV10": 1.3, "r²SCAN": 1.28, "rev-vdW-DF2": 1.23, "PBE0-D3(BJ)": 1.27}, "r²SCAN+rVV10": {"zero-point_energies_to_add_eV": {"before the top": 0.04, "top": -0.05, "products": 0.05}, "top's_imaginary_wavenumber_with_the_rest_of_the_film_held_per_cm": 934, "bare_film": {"M's_neighbours_Å": "Si 2.39, Si 2.39, Si 2.45, Si 2.45", "X's_neighbours_Å": "Si 2.34, Si 2.37, Si 2.38, Si 2.39", "angles_at_X_from_M_degrees": [94, 120, 124], "distances_Å": {"M–X": 2.39}, "Bader_charges": {"M": 0.0, "X": -0.04}, "gap_at_Γ_eV": {"r²SCAN+rVV10": 1.25, "PBE0-D3(BJ)": 2.33}}, "before the top": {"distances_Å": {"M–X": 2.39, "M–Y": 5.59, "Y–H": 1.35, "X–H": 5.97}, "Bader_charges": {"M": 0.0, "X": -0.04, "Y": 0.03, "H": -0.03}, "Y's_neighbours_Å": "H 1.35, H 1.35", "gap_at_Γ_eV": {"r²SCAN+rVV10": 1.26, "PBE0-D3(BJ)": 2.34}}, "top": {"distances_Å": {"M–X": 2.59, "M–Y": 2.59, "Y–H": 1.77, "X–H": 1.85}, "Bader_charges": {"M": 0.52, "X": -0.01, "Y": -0.34, "H": -0.36}, "other_bonds_changed": {"made": {"Si(M)–H(H)": 1}}, "gap_at_Γ_eV": {"r²SCAN+rVV10": 1.15, "PBE0-D3(BJ)": 2.21}}, "products": {"distances_Å": {"M–X": 3.19, "M–Y": 2.19, "Y–H": 2.58, "X–H": 1.5}, "Bader_charges": {"M": 0.76, "X": 0.31, "Y": -0.61, "H": -0.68}, "Y's_neighbours_Å": "H 1.35, Si 2.19", "gap_at_Γ_eV": {"r²SCAN+rVV10": 1.2, "PBE0-D3(BJ)": 2.27}}, "atoms_about_M_at_the_top_Å": "Si(M) 0.00 0.00 0.00; H(H) 0.90 -0.68 -1.35; Si -2.04 -0.92 0.90; Si -0.55 2.35 0.11; Si 1.74 -0.63 1.62; Si(X) -0.10 -2.24 -1.30; S(Y) 2.07 0.65 -1.41; H 1.52 0.99 -2.59; H -0.79 0.82 -3.17; Si -1.77 -3.11 0.11; Si -1.00 -2.15 -3.50; Si 1.76 -3.13 -2.42; H 1.53 -0.50 -4.12; H 3.66 -0.44 -2.96", "rates": {"25 °C": {"log10_prefactor_per_s": 13.2, "log10_rate_once_there_per_s": -8.7, "log10_rate_at_1_bar_per_s": -8.8, "its_range_over_the_methods": [-13.5, -7.6], "free_energy_of_reaction_eV": 0.53}, "400 °C": {"log10_prefactor_per_s": 12.3, "log10_rate_once_there_per_s": 2.6, "log10_rate_at_1_bar_per_s": -0.5, "its_range_over_the_methods": [-3.1, 0.5], "free_energy_of_reaction_eV": 1.13}, "900 °C": {"log10_prefactor_per_s": 12.0, "log10_rate_once_there_per_s": 6.5, "log10_rate_at_1_bar_per_s": 2.2, "its_range_over_the_methods": [0.8, 2.8], "free_energy_of_reaction_eV": 1.87}}}}, {"cell": 3, "atoms_M_and_X": [89, 78], "chosen_for": "low products", "outcome": "The path has one saddle. By its atoms' positions, the film at the products is in another of this cell's known forms, which with no gas lies 1.05 eV under this bond's reference, so that energy counts from that form. The steps' energies, and any difference from the path's start or end, don't allow for that.", "over_the_free_gas_and_the_bare_film_eV": {"before the top": {"r²SCAN+rVV10": -0.47, "r²SCAN": -0.12, "rev-vdW-DF2": -0.51, "PBE0-D3(BJ)": -0.58}, "top": {"r²SCAN+rVV10": 1.19, "r²SCAN": 1.53, "rev-vdW-DF2": 1.08, "PBE0-D3(BJ)": 1.0}, "products": {"r²SCAN+rVV10": -0.9, "r²SCAN": -0.59, "rev-vdW-DF2": -0.76, "PBE0-D3(BJ)": -1.07}}, "barrier_eV": {"r²SCAN+rVV10": 1.66, "r²SCAN": 1.64, "rev-vdW-DF2": 1.59, "PBE0-D3(BJ)": 1.58}, "r²SCAN+rVV10": {"zero-point_energies_to_add_eV": {"before the top": 0.04, "top": -0.05, "products": 0.06}, "top's_imaginary_wavenumber_with_the_rest_of_the_film_held_per_cm": 1088, "bare_film": {"M's_neighbours_Å": "H 1.51, Si 2.37, Si 2.43, Si 2.45", "X's_neighbours_Å": "Si 2.34, Si 2.35, Si 2.45, Si 2.46", "angles_at_X_from_M_degrees": [109, 119, 122], "distances_Å": {"M–X": 2.45}, "Bader_charges": {"M": 0.44, "X": 0.04}, "gap_at_Γ_eV": {"r²SCAN+rVV10": 1.25, "PBE0-D3(BJ)": 2.33}}, "before the top": {"distances_Å": {"M–X": 2.45, "M–Y": 3.98, "Y–H": 1.35, "X–H": 4.81}, "Bader_charges": {"M": 0.45, "X": 0.04, "Y": 0.05, "H": -0.04}, "Y's_neighbours_Å": "H 1.35, H 1.35", "gap_at_Γ_eV": {"r²SCAN+rVV10": 1.27, "PBE0-D3(BJ)": 2.34}}, "top": {"distances_Å": {"M–X": 2.63, "M–Y": 2.5, "Y–H": 1.7, "X–H": 2.04}, "Bader_charges": {"M": 0.86, "X": 0.05, "Y": -0.32, "H": -0.23}, "other_bonds_changed": {"made": {"Si(M)–H(H)": 1}}, "gap_at_Γ_eV": {"r²SCAN+rVV10": 1.24, "PBE0-D3(BJ)": 2.3}}, "products": {"distances_Å": {"M–X": 3.95, "M–Y": 2.17, "Y–H": 4.72, "X–H": 1.49}, "Bader_charges": {"M": 1.13, "X": 0.61, "Y": -0.66, "H": -0.64}, "Y's_neighbours_Å": "H 1.35, Si 2.17", "gap_at_Γ_eV": {"r²SCAN+rVV10": 1.27, "PBE0-D3(BJ)": 2.35}}, "atoms_about_M_at_the_top_Å": "Si(M) 0.00 0.00 0.00; H -0.19 1.08 -1.05; H(H) -0.26 0.46 1.67; Si -0.95 -1.84 -1.03; Si 2.29 -0.42 -0.59; S(Y) 0.34 -1.02 2.25; Si(X) -1.26 2.10 0.98; H 1.58 -0.49 2.30; Si -0.26 3.93 -0.10; Si -3.23 2.93 -0.25; Si -1.55 2.49 3.27; H -0.73 -2.33 4.32", "rates": {"25 °C": {"log10_prefactor_per_s": 13.5, "log10_rate_once_there_per_s": -14.7, "log10_rate_at_1_bar_per_s": -14.8, "its_range_over_the_methods": [-20.0, -13.3], "free_energy_of_reaction_eV": -0.38}, "400 °C": {"log10_prefactor_per_s": 12.6, "log10_rate_once_there_per_s": 0.2, "log10_rate_at_1_bar_per_s": -3.4, "its_range_over_the_methods": [-5.8, -1.9], "free_energy_of_reaction_eV": 0.22}, "900 °C": {"log10_prefactor_per_s": 12.4, "log10_rate_once_there_per_s": 5.2, "log10_rate_at_1_bar_per_s": 0.7, "its_range_over_the_methods": [-0.8, 1.5], "free_energy_of_reaction_eV": 0.97}}}}], "run_times": ["r²SCAN+rVV10 relaxation of the film alone, in VASP, 3 runs (120 atoms): 260 to 339 s each on 16 vCPUs (AMD EPYC, Intel Xeon).", "a search for the reaction's paths with the learned potential PET-MAD and D3(BJ), 3 runs (123 atoms): 5,395 to 6,291 s each on 8 vCPUs (Intel Xeon).", "r²SCAN+rVV10 search for the saddle and its two sides, in VASP, with the learned potential PET-MAD choosing the steps, 7 runs (123 atoms): 2,006 to 15,485 s each on 16 vCPUs (AMD EPYC, Intel Xeon).", "r²SCAN+rVV10 relaxation of the products, in VASP, with the learned potential PET-MAD choosing the steps, 7 runs (123 atoms): 254 to 776 s each on 16 vCPUs (AMD EPYC, Intel Xeon).", "r²SCAN+rVV10 relaxation of the film once the gas is taken out, in VASP, with the learned potential PET-MAD choosing the steps, 7 runs (120 atoms): 286 to 926 s each on 16 vCPUs (AMD EPYC, Intel Xeon).", "a search for the molecule's other poses with the learned potential PET-MAD and D3(BJ), 6 runs (123 atoms): 53 to 91 s each on 4 vCPUs (AMD EPYC).", "single points in r²SCAN+rVV10, then rev-vdW-DF2, then r²SCAN, then PBE0-D3(BJ), in VASP, 23 runs (3 to 123 atoms): 213 to 4,198 s each on 16 vCPUs (AMD EPYC, Intel Xeon).", "r²SCAN+rVV10 vibrations of the reacting atoms, by finite differences, in VASP, 24 runs (120 to 123 atoms): 805 to 3,971 s each on 16 vCPUs (AMD EPYC, Intel Xeon).", "r²SCAN+rVV10 single points with no spin, opposed spins and as a triplet, in VASP, 12 runs (123 atoms): 525 to 1,317 s each on 16 vCPUs (AMD EPYC, Intel Xeon).", "r²SCAN+rVV10 relaxation of the intact molecule, in VASP, with the learned potential PET-MAD choosing the steps (123 atoms): 189 s on 16 vCPUs (AMD EPYC).", "r²SCAN+rVV10 single points with no spin, as a triplet and with opposed spins on the triplet's largest moments, in VASP (123 atoms): 908 s on 16 vCPUs (AMD EPYC).", "r²SCAN+rVV10 relaxation and vibrations of the free gas, in VASP (3 atoms): 383 s on 16 vCPUs (AMD EPYC)."]}